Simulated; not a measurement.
{"material": "amorphous SiO₂/largely crystalline HfO₂ with an oxide layer of 50% In and 50% Th", "family": "dipole layers between amorphous silica and largely crystalline hafnia", "design": {"dopant": "Th", "codopant": "In", "share": 50}, "added_cations_1e14_per_cm2": {"In": 3.63, "Th": 3.63}, "method": "Learned potentials made this structure. NEP89 quenched the two films, and PET-MAD relaxed them, and then, with every mass set to 25 u, melted the middle of the stack at 5000 K, held it at 3200 K for 4.5 ps, cooled it to 1400 K in 9 ps and then to 100 K, and relaxed it. r²SCAN at 500 eV (PAW, Γ point, dipole correction) then relaxed it for up to 12 steps, towards 0.12 eV/Å. Atoms tagged 0 stayed where the potentials put them, and those tagged 2 moved as one body. The undoped stacks' and crystalline oxides' values were calculated beforehand in the DFT code, with the same PAW files. A threshold shift is the vacuum step of a blank, which is the same stack with a layer of HfO₂, less this stack's.", "check_against_measurements": "This method missed its check: for six elements, differences between mean shifts were 0.32 V off, where 0.25 was allowed and predicting no change gives 0.44. That supports a large change's direction, and not its size. The other quantities are unchecked. No measured shift was compared for In. No measured shift was compared for Th.", "limits": "There is no silicon channel, gate metal or fixed charge, and the layer was put at the interface by hand. The potentials have no explicit long-range electrostatics. PET-MAD's energies favour large dipoles more than r²SCAN's do, so it probably exaggerates differences between layers. The slab's free faces can set its gap. The melt's height is fixed by an assumed volume for each oxide, which the added thickness mostly repeats.", "note": "This is one small glass. Its step scatters from glass to glass by 0.6 to 1.2 V, depending on the layer, so only the mean of many is a prediction. A state's shares are as the DFT code divides it among the atoms, and another division would give other shares.", "zero_of_the_shifts": "The blank only adds HfO₂ to HfO₂, which should shift nothing, yet its vacuum step lies 0.26 ± 0.05 V from that of the stack with no layer, for an unknown cause. So the zero of these shifts is unsure by about that much, and those from the blank were mostly more negative than the measured ones. This layer's mean shift is negative from the blank and positive from the stack with no layer, so the calculation doesn't show which way it moves a threshold.", "threshold_shift_of_all_cells_V": {"mean": -0.2, "standard_error": 0.065, "cells": 126, "mean_from_the_stack_with_no_layer": 0.063}, "r2SCAN": {"vacuum_step_hafnia_less_silica_eV": -0.177, "slab_gap_eV": 2.587, "highest_filled_state_shares": {"O": 0.95, "Si": 0.0, "Hf": 0.04, "In": 0.0, "Th": 0.0}, "lowest_empty_state_shares": {"O": 0.56, "Si": 0.05, "Hf": 0.01, "In": 0.36, "Th": 0.03}, "threshold_shift_V": -1.822, "largest_force_left_eV_per_angstrom": 0.672, "dopants": {"In": {"effective_coordination_number": 4.79, "oxygen_bond_angstrom": 2.141, "share_of_its_oxygens_on_Si": 0.67, "share_of_its_oxygens_on_Hf": 0.33}, "Th": {"effective_coordination_number": 5.48, "oxygen_bond_angstrom": 2.342, "share_of_its_oxygens_on_Si": 0.33, "share_of_its_oxygens_on_Hf": 0.57}}, "Si_O_Si_bridges": 41, "oxygens_on_one_Si": 14, "O_O_bonds": 0}, "HSE06_on_that_structure": {"vacuum_step_hafnia_less_silica_eV": -0.238, "slab_gap_eV": 3.637}, "structure_from_the_learned_potentials": {"cell_angstrom": [10.5, 10.5, 29.0], "elements": "O O O O Si O O Si O O O Si O O Si O O Si O O O O O O O O O O Si O Si O Si O O Si O Si O O O O Si O Si O O Si O O Si Si Si O O Si O O O O O Si Si O Si Si O Si Si Si O O O O O O O O O O O Hf Hf O Hf Hf O O O O O O O O O O O O O Hf O Hf O Hf O O O Hf O O O O Hf O O O O O Hf O Hf O Hf Hf Hf Hf Hf Hf Hf Hf O O O Hf Hf O O Hf O O O Hf O Hf In O Th O O O O O O Th In Th In In O O Th O O O O O", "tags": "1011110101001111001100110100100110001000100101010101011100000001010010011121111122212121112221212222221212111222111122121121111121221222222211121111111111111111111111", "positions_angstrom": [[0.995, 1.995, 9.716], [8.316, 8.392, 5.292], [7.282, 2.72, 11.72], [2.311, 0.295, 11.92], [3.654, 1.212, 11.903], [10.364, 3.238, 11.939], [6.318, 6.711, 5.114], [2.269, 3.605, 13.433], [1.421, 1.264, 5.367], [6.647, 0.513, 10.194], [6.534, 1.057, 5.792], [5.37, 5.598, 5.805], [4.664, 9.263, 10.111], [4.488, 5.175, 9.423], [1.294, 7.096, 14.981], [9.148, 1.231, 10.613], [9.181, 1.003, 5.434], [1.27, 0.757, 8.664], [8.651, 7.136, 12.123], [7.898, 6.79, 16.193], [0.269, 9.429, 5.568], [5.67, 9.144, 5.6], [1.51, 9.477, 18.326], [3.248, 7.412, 8.963], [2.613, 5.385, 7.408], [6.759, 6.273, 10.456], [7.86, 4.992, 7.97], [8.038, 2.604, 7.15], [5.285, 5.676, 10.728], [3.978, 0.631, 5.568], [2.709, 4.539, 6.024], [9.335, 6.133, 9.962], [3.641, 8.072, 10.386], [3.137, 3.019, 6.321], [5.168, 0.045, 7.866], [8.206, 8.943, 8.192], [1.275, 9.933, 9.583], [0.126, 0.5, 5.951], [1.202, 4.577, 5.432], [2.591, 0.856, 7.738], [3.041, 2.638, 12.405], [9.595, 8.329, 7.614], [6.825, 8.054, 5.875], [4.41, 6.966, 11.346], [2.78, 1.459, 6.236], [4.17, 1.263, 10.313], [8.992, 4.563, 5.63], [8.16, 7.111, 10.59], [10.44, 6.802, 5.64], [4.787, 0.685, 12.915], [10.389, 5.257, 6.113], [1.426, 9.682, 11.187], [3.793, 6.082, 8.249], [0.063, 9.488, 11.98], [9.396, 3.585, 9.578], [7.654, 1.205, 11.32], [3.939, 5.173, 5.136], [8.042, 10.459, 7.627], [7.034, 8.044, 7.504], [0.086, 0.824, 7.563], [4.993, 6.322, 7.206], [9.786, 8.22, 5.998], [7.77, 4.099, 6.62], [8.131, 8.529, 9.782], [9.235, 4.966, 8.839], [5.18, 0.212, 9.543], [6.305, 4.276, 5.962], [5.329, 0.082, 6.243], [10.143, 2.5, 10.49], [7.97, 1.132, 6.515], [10.423, 5.112, 7.747], [2.311, 8.312, 11.247], [4.618, 1.647, 17.974], [4.367, 3.603, 20.159], [5.616, 7.021, 23.832], [1.874, 5.024, 12.667], [5.813, 5.792, 14.24], [1.589, 4.327, 18.794], [7.302, 0.314, 16.499], [4.448, 6.996, 20.171], [8.378, 1.769, 22.07], [1.658, 8.766, 23.459], [4.245, 0.018, 22.359], [6.788, 7.729, 18.541], [9.492, 3.519, 22.359], [5.532, 1.848, 19.673], [5.657, 5.264, 21.876], [7.325, 2.346, 18.731], [9.996, 1.284, 17.857], [2.843, 7.279, 14.558], [8.058, 7.015, 23.885], [2.806, 0.017, 23.883], [3.129, 5.268, 22.071], [0.166, 7.046, 13.746], [0.365, 7.019, 23.831], [9.838, 10.458, 20.204], [5.616, 3.517, 23.834], [0.408, 8.765, 21.874], [2.806, 3.517, 23.886], [1.658, 5.267, 23.458], [8.057, 0.016, 23.883], [6.91, 8.766, 23.46], [9.319, 9.194, 17.782], [1.658, 1.765, 23.459], [9.136, 3.382, 16.091], [0.406, 5.268, 21.872], [2.109, 0.923, 16.636], [0.593, 8.341, 19.693], [1.757, 6.707, 20.087], [3.129, 1.768, 22.07], [8.38, 8.766, 22.07], [8.378, 5.268, 22.068], [7.791, 3.856, 17.463], [3.38, 4.156, 14.559], [4.369, 8.973, 18.043], [9.481, 7.139, 20.263], [8.057, 3.518, 23.886], [5.656, 1.759, 21.877], [8.673, 7.226, 17.92], [0.406, 1.758, 21.875], [0.482, 10.314, 16.721], [6.743, 10.449, 19.572], [6.909, 1.765, 23.461], [3.356, 5.38, 19.594], [5.474, 8.787, 19.69], [0.048, 5.354, 19.675], [0.265, 1.698, 19.768], [9.89, 9.098, 13.783], [4.243, 3.518, 22.363], [8.144, 0.337, 18.217], [2.806, 7.017, 23.884], [5.657, 8.765, 21.876], [6.954, 2.354, 14.59], [9.495, 0.018, 22.357], [6.909, 5.267, 23.461], [3.129, 8.767, 22.069], [0.366, 3.519, 23.828], [4.244, 7.019, 22.36], [5.616, 0.018, 23.832], [0.365, 0.017, 23.831], [2.105, 1.471, 19.391], [3.224, 0.25, 18.252], [0.171, 6.954, 18.18], [9.495, 7.018, 22.357], [3.862, 5.986, 13.366], [5.06, 4.662, 11.947], [5.409, 6.946, 16.667], [8.516, 4.766, 13.527], [1.157, 5.733, 15.853], [7.935, 0.418, 12.745], [6.21, 4.847, 17.059], [5.488, 8.531, 15.221], [8.793, 5.207, 18.503], [6.333, 10.456, 14.508], [7.72, 6.672, 14.111], [2.138, 3.967, 16.588], [10.244, 5.398, 12.43], [6.405, 3.82, 13.279], [1.098, 3.07, 14.43], [4.321, 0.075, 20.19], [9.23, 2.444, 14.152], [10.042, 0.309, 14.881], [0.7, 8.57, 15.492], [9.876, 3.474, 20.228], [8.041, 8.726, 14.204], [3.603, 5.491, 17.611]]}, "structure_after_r2SCAN": {"cell_angstrom": [10.5, 10.5, 29.0], "elements": "O O O O Si O O Si O O O Si O O Si O O Si O O O O O O O O O O Si O Si O Si O O Si O Si O O O O Si O Si O O Si O O Si Si Si O O Si O O O O O Si Si O Si Si O Si Si Si O O O O O O O O O O O Hf Hf O Hf Hf O O O O O O O O O O O O O Hf O Hf O Hf O O O Hf O O O O Hf O O O O O Hf O Hf O Hf Hf Hf Hf Hf Hf Hf Hf O O O Hf Hf O O Hf O O O Hf O Hf In O Th O O O O O O Th In Th In In O O Th O O O O O", "tags": "1011110101001111001100110100100110001000100101010101011100000001010010011121111122212121112221212222221212111222111122121121111121221222222211121111111111111111111111", "positions_angstrom": [[0.956, 1.974, 9.703], [8.316, 8.392, 5.292], [7.387, 2.426, 12.047], [2.399, 0.208, 11.926], [3.667, 1.215, 11.81], [10.273, 3.225, 11.826], [6.318, 6.711, 5.114], [2.202, 3.535, 13.159], [1.421, 1.264, 5.367], [6.627, 0.498, 10.145], [6.534, 1.057, 5.792], [5.37, 5.598, 5.805], [4.721, 9.197, 10.14], [4.446, 5.107, 9.368], [1.068, 7.029, 14.622], [9.102, 1.17, 10.569], [9.181, 1.003, 5.434], [1.27, 0.757, 8.664], [8.342, 7.374, 12.092], [7.446, 6.507, 15.991], [0.269, 9.429, 5.568], [5.67, 9.144, 5.6], [1.174, 9.147, 18.003], [3.279, 7.413, 8.958], [2.613, 5.385, 7.408], [6.702, 6.256, 10.317], [7.86, 4.992, 7.97], [8.038, 2.604, 7.15], [5.281, 5.562, 10.666], [3.978, 0.631, 5.568], [2.709, 4.539, 6.024], [9.27, 6.087, 10.046], [3.67, 8.018, 10.402], [3.137, 3.019, 6.321], [5.168, 0.045, 7.866], [8.206, 8.943, 8.192], [1.4, 9.914, 9.53], [0.126, 0.5, 5.951], [1.202, 4.577, 5.432], [2.591, 0.856, 7.738], [2.977, 2.64, 12.09], [9.595, 8.329, 7.614], [6.825, 8.054, 5.875], [4.408, 6.852, 11.322], [2.78, 1.459, 6.236], [4.135, 1.196, 10.213], [8.992, 4.563, 5.63], [8.05, 7.134, 10.551], [10.44, 6.802, 5.64], [4.84, 0.878, 12.844], [10.389, 5.257, 6.113], [1.482, 9.652, 11.143], [3.793, 6.082, 8.249], [0.037, 9.546, 11.766], [9.34, 3.535, 9.491], [7.649, 0.987, 11.342], [3.939, 5.173, 5.136], [8.042, 10.459, 7.627], [7.034, 8.044, 7.504], [0.086, 0.824, 7.563], [4.993, 6.322, 7.206], [9.786, 8.22, 5.998], [7.77, 4.099, 6.62], [8.112, 8.549, 9.753], [9.235, 4.966, 8.839], [5.17, 0.152, 9.524], [6.305, 4.276, 5.962], [5.329, 0.082, 6.243], [10.069, 2.451, 10.422], [7.97, 1.132, 6.515], [10.423, 5.112, 7.747], [2.331, 8.257, 11.24], [4.33, 1.25, 17.602], [3.947, 3.266, 19.782], [5.152, 6.693, 23.458], [1.795, 4.956, 12.412], [5.587, 5.555, 14.111], [1.168, 3.975, 18.516], [7.041, -0.012, 16.345], [4.013, 6.681, 19.787], [7.914, 1.442, 21.696], [1.194, 8.438, 23.085], [3.78, -0.31, 21.985], [6.391, 7.408, 18.274], [9.028, 3.192, 21.985], [5.18, 1.556, 19.302], [5.192, 4.936, 21.502], [6.993, 2.018, 18.361], [9.591, 1.001, 17.559], [2.67, 7.167, 14.464], [7.594, 6.688, 23.511], [2.342, -0.311, 23.509], [2.665, 4.94, 21.697], [0.169, 7.108, 13.216], [-0.099, 6.691, 23.457], [9.336, 10.232, 19.838], [5.152, 3.189, 23.46], [-0.056, 8.438, 21.5], [2.342, 3.189, 23.512], [1.194, 4.939, 23.084], [7.593, -0.311, 23.509], [6.446, 8.438, 23.086], [9.01, 8.822, 17.607], [1.194, 1.437, 23.085], [9.531, 3.283, 15.973], [-0.058, 4.94, 21.498], [1.734, 0.636, 16.314], [0.2, 7.987, 19.296], [1.339, 6.373, 19.752], [2.665, 1.441, 21.696], [7.916, 8.439, 21.696], [7.914, 4.94, 21.695], [7.529, 3.38, 16.952], [3.202, 4.061, 14.357], [4.023, 8.648, 17.647], [9.041, 6.796, 19.88], [7.593, 3.191, 23.512], [5.192, 1.431, 21.503], [8.286, 6.844, 17.689], [-0.058, 1.43, 21.501], [0.111, 10.063, 16.466], [6.326, 10.148, 19.339], [6.445, 1.438, 23.087], [2.937, 5.043, 19.253], [5.05, 8.476, 19.357], [-0.392, 5.007, 19.336], [-0.097, 1.432, 19.433], [9.62, 9.024, 13.454], [3.779, 3.191, 21.989], [7.852, -0.041, 18.128], [2.342, 6.689, 23.51], [5.193, 8.437, 21.502], [7.109, 2.545, 14.901], [9.03, -0.31, 21.983], [6.445, 4.939, 23.087], [2.665, 8.439, 21.695], [-0.098, 3.191, 23.454], [3.78, 6.691, 21.986], [5.152, -0.31, 23.458], [-0.099, -0.31, 23.457], [1.728, 1.154, 19.041], [2.87, -0.059, 17.908], [-0.184, 6.591, 17.821], [9.03, 6.69, 21.983], [3.69, 5.894, 13.235], [5.153, 4.456, 11.783], [5.056, 6.556, 16.454], [8.397, 4.787, 13.353], [0.712, 5.624, 15.313], [7.879, -0.049, 12.593], [5.972, 4.503, 16.876], [5.304, 8.15, 14.778], [8.47, 4.83, 18.074], [6.19, 10.075, 14.419], [7.414, 6.606, 13.959], [1.448, 3.804, 16.253], [10.141, 5.33, 12.287], [6.276, 3.672, 13.34], [1.024, 2.854, 14.054], [3.881, -0.26, 19.819], [9.239, 2.357, 14.008], [9.831, 0.204, 14.6], [0.376, 8.422, 15.165], [9.42, 3.144, 19.877], [7.934, 8.56, 14.366], [3.162, 5.174, 17.27]]}, "run_times": ["melt and quench of 2 cells with the learned potential PET-MAD, 64 runs (166 atoms): 2,127 to 7,478 s each on 4 vCPUs (AMD EPYC, Intel Xeon).", "r²SCAN relaxation, 128 runs (166 atoms): 109 to 1,569 s each on 16 vCPUs (AMD EPYC, Intel Xeon).", "HSE06 single point, 4 runs (166 atoms): 486 to 1,029 s each on 16 vCPUs (AMD EPYC, Intel Xeon)."]}